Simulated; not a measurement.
{"formula": "CaSnSiO5", "space_group": "C2/c", "property": "relaxed structure and ground state", "method": {"name": "rev-vdW-DF2", "program": "VASP 6.6.1", "in_general": "The crystal is relaxed with density functional theory in VASP, a plane-wave PAW code, using rev-vdW-DF2, a nonlocal van der Waals functional, with spin. DFT starts from a learned potential's guess (PET-MAD or PET-OMat) where that lies near the starting structure, and from the starting structure too where the guess goes far. A few collinear magnetic orders are tried wherever a moment survives, and the relaxation keeps the starting symmetry unless such an order lowers it. All this is at 0 K, for perfectly ordered crystals, without zero-point energy, spin–orbit coupling or a Hubbard U. VASP gives the energies, forces and stresses, and our own optimiser moves the atoms and the cell, with the stress corrected for the finite cutoff."}, "structure": {"cell": {"a": 6.705, "b": 8.96, "c": 7.176, "beta": 113.35}, "sites": [["Ca", "4e", 0, 0.3385, 0.25], ["Sn", "4a", 0, 0, 0], ["Si", "4e", 0, 0.6816, 0.25], ["O", "4e", 0, 0.0904, 0.25], ["O", "8f", 0.1129, 0.2129, 0.6293], ["O", "8f", 0.1732, 0.4334, 0.9159]], "relaxed_in": "rev-vdW-DF2", "starting_structure": "a measured one from the Crystallography Open Database", "before_relaxation": {"space_group": "C2/c", "cell": {"a": 6.668, "b": 8.89, "c": 7.152, "beta": 113.36}, "sites": [["Ca", "4e", 0, 0.3372, 0.25], ["Sn", "4a", 0, 0, 0], ["Si", "4e", 0, 0.6815, 0.25], ["O", "4e", 0, 0.087, 0.25], ["O", "8f", 0.112, 0.2116, 0.63], ["O", "8f", 0.176, 0.4321, 0.9147]]}}, "values": {"volume_Å3_per_atom": 12.37, "density_g_per_cm3": 4.48, "formation_energy_eV_per_atom": -2.652, "band_gap_eV": 3.4, "least_direct_gap_eV": 3.42, "magnetic_order": "none"}, "measured": ["Measured at an unlisted temperature: a = 6.668 Å, b = 8.890 Å, c = 7.152 Å and β = 113.36° (Rath et al., American Mineralogist 88, 293, 2003; COD 9002892). The relaxed volume is 1.7% larger. In the measured cell, the relaxed fractional coordinates put every atom within 0.03 Å of its measured place."], "notes_on_the_results": {"notes": ["Relaxed CaSnSiO₅: space group C2/c, 16 atoms in the primitive cell, 12.37 Å³ per atom, 4.48 g/cm³", "Neighbours: Ca has 9 O (5 at 2.22 to 2.43, 2 at 2.76 and 2 at 3.17 Å) and 1 Si at 3.07 Å [4 more O at 3.77 to 3.87 Å]. Sn has 6 O (2 at 1.97, 2 at 2.11 and 2 at 2.12 Å) [SnO₆ octahedron, angles 84 to 96°]. Si has 4 O at 1.65 Å [SiO₄ tetrahedron, angles 103 to 113°]. O1 has 2 Sn at 1.97 Å (131° apart) and 1 Ca at 2.22 Å. O2 has 1 Si at 1.65 Å, 1 Sn at 2.12 Å (Si–O–Sn 126°) and 2 Ca at 2.43 and 2.76 Å. O3 has 1 Si at 1.65 Å, 1 Sn at 2.11 Å (Si–O–Sn 137°) and 2 Ca at 2.42 and 3.17 Å. The shortest Sn–Si distance is 3.37 Å, Ca–Sn 3.43 Å and Sn–Sn 3.59 Å.", "Formation energy: −2.652 eV per atom, from fcc Ca (space group Fm-3m), grey Sn (space group Fd-3m), Si (space group Fd-3m) and O₂ molecules.", "Magnetism: no moments survive from a start with parallel spins.", "Band gap (rev-vdW-DF2): 3.40 eV, indirect, from the zone-boundary point k = (0.5, 0.5, 0) to Γ. The least direct gap is 3.42 eV, at Γ. Here k is in the reciprocal axes of the conventional cell."]}, "run_times": {"this_calculation": ["VASP, rev-vdW-DF2 single point, 2 runs (16 atoms): 66 s (24 k-points, spin-polarised, light settings) and 76 s (96 k-points) on 32 vCPUs (Intel Xeon).", "The learned potential PET-OMat, finite-difference Hessian to precondition DFT's relaxation (16 atoms): 13 s on 4 vCPUs (AMD EPYC).", "VASP, rev-vdW-DF2 relaxation (16 atoms, 24 k-points, 3 steps): 88 s on 32 vCPUs (Intel Xeon).", "VASP, rev-vdW-DF2 single point with band energies (16 atoms, 48 k-points, bands at 121 k-points): 2.9 min on 32 vCPUs (AMD EPYC).", "Together these used 3.6 vCPU-hours."]}}